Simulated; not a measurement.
{"subject": "Segregation of B as an interstitial to the coincidence interface of C54 TiSi2(001) with Ta-terminated WC-type TaN(0001)", "series": ["Guests as interstitials at the coincidence interface of C54 TiSi2(001) with Ta-terminated WC-type TaN(0001), in which the guest changes", "B as an interstitial at the interfaces of TiSi2 (C54), in which the other material or the faces that meet changes"], "method": "Plane-wave PAW r²SCAN, at a cutoff of 510 eV, with no spin–orbit coupling, zero-point energy or entropy. The periodic cell has 259 sites and one guest for every 1.38 nm² of the interface, 12.6 Å from its images. Its size is fixed, and its second interface, whose atoms are held, is 13.0 Å away across the TiSi2. The learned potential PET-MAD proposed forms at the interface from 66 starts. r²SCAN relaxed 6 of those forms, mostly the likeliest to be lowest. The perfect crystal, in a cell of 96 sites, was searched likewise. Throughout, the perfect crystal included, the guest is an added atom. It may prefer another sort of site, which isn't compared here. A guest beside a vacancy wasn't tried, and a large one may lie lower there. Nor was it tried on the sites of the TaN or inside that, where it may lie lower. Relaxations ran to 0.015 eV/Å, looser than the program's default, on 4 k-points with a Gaussian smearing of 0.25 eV. Each energy is a single point on 19 k-points, at a smearing of 0.15 eV, with a search for lower electronic states, extrapolated to no smearing. In those the program solves a few k-points and interpolates to the rest, which isn't its default, and the search's trials take a coarser mesh. The other cells' meshes are about as dense. The other methods are such single points on r²SCAN's lowest structures, scaled to their own volume of TiSi2: PBEsol (480 eV, lengths × 0.996) and RPBE (480 eV, lengths × 1.0114). Neighbours are an element's atoms up to 1.25 times as far as its nearest. A segregation energy is a form's energy less that of the guest's lowest form in the perfect crystal, so a negative one means that the interface binds it. Whether the guest would dissolve or precipitate isn't tested.", "known_errors": "In our tests on 6 cases at interfaces, twice the area moved the lowest segregation energy by 0.04 eV on average (8% of the mean size, and at most 0.11 eV), and the change in the work of separation by 0.07 eV on average (8% of the mean size, and at most 0.18 eV). Harder searches on other potentials found a form over 0.05 eV lower, in the bulk or at the interface, in none of 20 random cases, and on the faces in 4 of 20. None of those tests had a compound wire or SiO2. An added guest in a conducting compound has many forms. ", "lab_check": "Too few measurements could be compared to pass or fail our segregation energies at interfaces. Against the only one, a loosely measured enthalpy at Al's interface with Al₂O₃, r²SCAN bound the guest too weakly, by 57% of the measured size.", "clean_interface": {"method": "r²SCAN", "surface_cells_of_wire_and_partner": [7, 19], "angle_between_their_shortest_lattice_vectors_deg": 4.2, "wire_strain_percent": 0, "partner_principal_strains_percent": [-1.2, -1.8], "wire_thickness_A": 13.0, "partner_thickness_A": 11.1, "wire_atoms_in_a_full_layer": 21, "wire_atoms_added_at_the_interface": 0, "wires_outer_layers": [{"atoms": 21, "spacing_from_the_partners_first_layer_A": 2.35}], "pairs_across_the_interface": {"Si-N": {"shortest_A": 3.7}, "Si-Ta": {"shortest_A": 2.55, "within_3.37_A": {"pairs_per_nm2": 26.2, "mean_A": 2.8}}, "Ti-N": {"shortest_A": 3.95}, "Ti-Ta": {"shortest_A": 2.62, "within_3.96_A": {"pairs_per_nm2": 21.8, "mean_A": 3.23}}}, "work_of_separation_J_m2": 4.22, "work_of_parting_one_layer_within_the_wire_J_m2": 2.88, "found_by": "learned potentials' searches over translations and the number of the wire's formula units, with the lowest forms relaxed in r²SCAN. The orientation and termination were chosen, and the interface was kept sharp."}, "doubts": ["Some of these results are doubtful; see the notes after them."], "in_the_perfect_crystal": [{"form": "interstitial", "r²SCAN": {"nearest_site_of_the_clean_cell_A": 1.68, "guest_to_neighbours_A": {"Si": [2.0, 2.0, 2.03, 2.03], "Ti": [2.49, 2.49, 2.62, 2.62, 3.06]}, "guest_Voronoi_volume_A3": 9.4, "largest_move_of_the_host_A": 0.32, "guest_Bader_charge_e": -2.35}}], "at_the_interface": [{"form": "interstitial, 0.4 Å from the plane", "such_places_per_nm2": 0.73, "r²SCAN": {"nearest_site_of_the_clean_cell_A": 1.55, "guest_to_neighbours_A": {"Si": [1.94, 1.97], "Ta": [2.2, 2.32, 2.37], "Ti": [2.38, 2.42]}, "guest_Voronoi_volume_A3": 10.0, "largest_move_of_the_host_A": 0.4, "guest_Bader_charge_e": -2.25, "segregation_energy_eV": -1.02}}, {"form": "interstitial, 0.6 Å from the plane", "such_places_per_nm2": 0.73, "r²SCAN": {"nearest_site_of_the_clean_cell_A": 1.29, "guest_to_neighbours_A": {"Si": [1.93, 1.95], "Ti": [2.31, 2.42, 2.77], "Ta": [2.31, 2.37, 2.49]}, "guest_Voronoi_volume_A3": 10.0, "largest_move_of_the_host_A": 0.66, "guest_Bader_charge_e": -2.26, "segregation_energy_eV": -0.97}}, {"form": "interstitial, 0.6 Å from the plane", "such_places_per_nm2": 0.73, "r²SCAN": {"nearest_site_of_the_clean_cell_A": 1.4, "guest_to_neighbours_A": {"Si": [1.92, 1.94], "Ti": [2.29, 2.39, 2.76], "Ta": [2.31, 2.38, 2.48]}, "guest_Voronoi_volume_A3": 9.9, "largest_move_of_the_host_A": 0.54, "guest_Bader_charge_e": -2.33, "segregation_energy_eV": -0.96}}, {"form": "interstitial, 0.4 Å from the plane", "such_places_per_nm2": 0.73, "r²SCAN": {"nearest_site_of_the_clean_cell_A": 1.56, "guest_to_neighbours_A": {"Si": [1.93, 1.96], "Ta": [2.21, 2.32, 2.41], "Ti": [2.37, 2.4]}, "guest_Voronoi_volume_A3": 10.0, "largest_move_of_the_host_A": 0.37, "guest_Bader_charge_e": -2.37, "segregation_energy_eV": -0.78}}, {"form": "interstitial, 2.0 Å from the plane", "such_places_per_nm2": 0.73, "r²SCAN": {"nearest_site_of_the_clean_cell_A": 1.61, "guest_to_neighbours_A": {"Si": [2.05, 2.06, 2.09, 2.12], "Ti": [2.4, 2.44, 2.48, 2.9]}, "guest_Voronoi_volume_A3": 10.0, "largest_move_of_the_host_A": 0.64, "guest_Bader_charge_e": -2.05, "segregation_energy_eV": -0.62}}, {"form": "interstitial, 0.3 Å from the plane", "such_places_per_nm2": 0.73, "r²SCAN": {"nearest_site_of_the_clean_cell_A": 1.38, "guest_to_neighbours_A": {"Si": [1.95, 1.97], "Ta": [2.23, 2.3, 2.3], "Ti": [2.35, 2.66]}, "guest_Voronoi_volume_A3": 10.3, "largest_move_of_the_host_A": 0.74, "guest_Bader_charge_e": -2.13, "segregation_energy_eV": -0.61}}], "lowest_form": {"segregation_energy_eV": {"r²SCAN": -1.02, "PBEsol": -1.03, "RPBE": -1.06}, "agreement": "The methods agree on the sign. In r²SCAN, PBEsol and RPBE the interface binds the guest. They span 0.04 eV, or 4% of the largest."}, "cohesion": {"method": "The cell is parted between its two materials by 13 Å of vacuum, with a dipole correction, and relaxed. The change in the work of separation is the guest's energy on the faces less that in its lowest form at the interface (Rice and Wang's measure), so a positive one strengthens it and a negative one embrittles it. This is ideal brittle parting, with no plasticity, and it matters only as far as the guest gathers there. r²SCAN relaxed 9 of the potential's forms on the faces. The two materials stay joined at the cell's second interface.", "lab_check": "This sort missed its lab check, of the sign of a guest's effect on adhesion. With the guest in the lowest form that counted on either face, r²SCAN (in some cases r²SCAN+rVV10) had the right sign in 12 of 13 cases where it lowers a measured adhesion, and in 6 of 11 where it raises one (3 of 11 before we found values on oxides' faces unsound, and stopped counting them). With the guest kept on the wire's face those were 9 of 13 and 9 of 11. Most of the measurements are loose, and a bare face can be far more reactive than a real one.", "doubts": ["Some of these results are doubtful; see the notes after them."], "with_the_guest_on_the_face_of_the_wire": {"form": "added, 0.8 Å beneath the outermost plane of the face of TiSi2", "r²SCAN": {"guest_to_neighbours_A": {"Si": [2.08, 2.08, 2.14, 2.14], "Ti": [2.43, 2.43, 2.73, 2.73]}, "guest_Voronoi_volume_A3": 10.5, "largest_move_of_the_host_A": 0.92, "guest_Bader_charge_e": -1.83, "change_in_work_function_eV": 0.23, "segregation_energy_eV": -1.11}, "change_in_work_of_separation_eV_per_guest": {"r²SCAN": -0.1, "PBEsol": 0.19, "RPBE": 0.03}, "at_this_coverage": {"r²SCAN": {"J_m2": -0.01, "percent_of_the_clean_work": -0.3}}, "agreement": "The methods disagree on the sign. In r²SCAN it lowers the work of separation of the interface. In PBEsol it raises the work of separation of the interface. In RPBE the value is within 0.05 eV of zero. They span 0.29 eV, or 153% of the largest."}, "with_the_guest_on_the_face_of_the_other_material": {"form": "added, 1.4 Å beyond the outermost plane of the face of TaN", "r²SCAN": {"guest_to_neighbours_A": {"Ta": [2.18, 2.18, 2.18]}, "largest_move_of_the_host_A": 0.05, "guest_Bader_charge_e": -1.24, "change_in_work_function_eV": -0.04, "segregation_energy_eV": -0.57}, "change_in_work_of_separation_eV_per_guest": {"r²SCAN": 0.45, "PBEsol": 0.91, "RPBE": 0.57}, "at_this_coverage": {"r²SCAN": {"J_m2": 0.05, "percent_of_the_clean_work": 1.2}}, "agreement": "The methods agree on the sign. In r²SCAN, PBEsol and RPBE it raises the work of this parting, which isn't the easiest. They span 0.46 eV, or 51% of the largest."}, "notes_on_the_results": {"doubts": ["In r²SCAN, on the faces, the cell without the guest is magnetic, which may be an artefact.", "The clean TiSi2 parts more easily within itself, so this isn't where the joint would break, and its own atoms may also gain by staying on the other face."]}}, "structure": {"about": "The lowest form at the interface, relaxed in r²SCAN, in Å, from the guest outwards. The interface is normal to z.", "cell": [[11.873, 4.132, 0.0], [2.315, 12.397, 0.0], [0.434, 0.321, 24.169]], "atoms": "B 0.00 0.00 0.00; Si -0.08 -1.79 -0.74; Si 0.05 1.59 -1.16; Ta 0.17 1.59 1.51; Ta -1.46 -0.88 1.58; Ta 1.43 -1.06 1.56; Ti 2.20 0.09 -0.90; Ti -2.24 0.17 -0.90; N 0.06 -0.12 3.02; Si 1.08 0.69 -3.11; Si -1.21 -0.62 -3.08; Si 2.38 -2.46 -0.70; Ta -2.78 1.73 1.55; Si 2.30 2.72 -0.70; Si -2.55 -2.54 -0.87; Ta 3.08 1.33 1.59; Si -2.29 2.93 -0.71; Ti 1.08 -2.02 -3.03; Ta -0.15 -3.43 1.63; Ti -1.32 2.17 -3.06; N -1.22 2.47 3.01; N -2.81 0.08 3.02; N 1.68 2.27 3.02; N 2.95 -0.35 2.99; N -1.55 -2.54 3.05; Ti 0.01 4.17 -0.91; N 1.36 -2.74 3.04; Ti -0.26 -4.33 -0.87; Ta -1.11 4.14 1.56; Ta -4.33 -0.59 1.50; Ta 1.83 3.96 1.53; Si 3.43 -0.57 -3.09; Ta 0.18 1.54 4.45; Ta -3.01 -3.31 1.52; Si -1.38 -3.39 -2.99; Ta 4.33 -1.29 1.43; Ta -1.43 -0.86 4.46; Si -3.66 0.73 -2.96; Si -4.53 1.36 -0.69; Si 1.14 3.54 -3.03; Ta 1.46 -1.07 4.45; Ta 2.70 -3.72 1.53; Si 4.57 1.55 -0.65; Si 4.56 -1.30 -1.13; Ti 3.47 2.16 -2.96; Ti -3.70 -1.99 -3.04; Si -4.94 -1.48 -0.82; Si 1.09 -0.64 -5.19; Si -1.33 0.75 -5.15; Ta -2.70 1.75 4.45; Ta 3.07 1.31 4.46; Si 3.39 -3.36 -3.04; Ta -0.16 -3.47 4.47; Si 1.15 -4.71 -2.96; Ti 1.07 2.16 -5.15; Ti -1.30 -2.02 -5.15; N 0.42 4.85 3.02; N -4.10 2.69 3.01; N -4.41 -2.30 3.00; Si -3.65 3.52 -2.93; N 4.57 2.01 3.06; Si -1.37 4.91 -2.92; N 0.07 -0.13 5.90; N 4.22 -2.96 2.97; N -0.26 -5.13 3.04; Si 2.30 5.47 -0.72; Si -2.83 -5.30 -0.66; Ta -3.93 4.38 1.55; Ti 4.53 -3.98 -0.91; Ta 4.68 3.65 1.66; Ta -1.08 4.14 4.46; Ta 1.80 3.92 4.47; Si 3.42 0.80 -5.13; Ta -4.31 -0.65 4.45; Si 1.04 -3.41 -5.15; Ta -3.04 -3.26 4.46; Ta 4.34 -1.30 4.42; Ta -1.70 -5.90 1.56; Si -3.66 -0.59 -5.14; Ta 2.72 -3.68 4.45; Si -1.29 3.58 -5.14; N 3.30 4.65 3.04; N -1.20 2.47 5.90; Ti 3.44 -2.00 -5.18; N -2.81 0.08 5.91; N 1.68 2.26 5.91; Ti 4.76 4.42 -0.85; N -3.12 -4.94 3.02; Ti -5.06 -4.14 -0.90; N 2.96 -0.36 5.89; N -1.54 -2.53 5.91; N 1.34 -2.75 5.90; Si 3.41 4.89 -2.93; Ti -3.69 2.15 -5.11; Si -3.69 -4.70 -2.96; Ta -5.88 -3.00 1.55; Ti -1.30 -6.12 -2.87; Si -1.26 -4.75 -5.10; Si 3.48 3.57 -5.08; Si 0.99 4.92 -5.08; Si -3.70 -3.38 -5.13; Ti -0.13 0.07 -7.28; Ta 3.41 6.32 1.53; Ta -3.96 4.36 4.45; Ta -4.61 -5.63 1.55; Ta 4.68 3.70 4.48; Si 5.90 3.55 -2.95; Ta 0.18 1.53 7.35; Ta -1.43 -0.87 7.36; Ta 1.46 -1.08 7.33; Ta -1.77 -5.87 4.46; Si -6.12 -3.38 -3.03; N -4.08 2.69 5.90; N 0.42 4.86 5.92; Si 2.27 1.45 -7.24; N -4.42 -2.32 5.91; Si 2.22 -1.32 -7.30; N 4.57 2.03 5.91; Si -0.06 -2.67 -7.30; Si -0.16 2.84 -7.24; Si -2.53 -1.29 -7.25; Si -2.48 1.49 -7.24; N 4.22 -2.96 5.89; N -0.28 -5.15 5.92; Ta -5.92 -3.05 4.46; Ta -2.70 1.74 7.36; Ti 5.82 2.18 -5.11; Ta 3.07 1.31 7.35; Ta -0.16 -3.48 7.36; N 6.18 4.44 3.02; N -6.03 -4.70 2.98; N 3.30 4.64 5.92; N -3.16 -4.93 5.91; Ta 3.42 6.31 4.47; Si 4.57 7.08 -0.71; Ta -1.09 4.14 7.36; Ta 1.80 3.92 7.38; Ta -4.30 -0.66 7.36; Si -5.01 -6.91 -0.69; Ta -4.65 -5.65 4.45; Ti 4.63 0.09 -7.23; Ta -3.04 -3.26 7.36; Ta 4.34 -1.29 7.34; Ti 2.29 -4.05 -7.28; Ti 2.25 4.24 -7.20; Ta 2.72 -3.69 7.34; Ti -2.48 -4.04 -7.26; Ti -4.88 0.13 -7.24; N 0.06 -0.14 8.76; Ti -3.67 -6.11 -5.09; Ti 3.41 6.28 -5.11; Ti -2.50 4.23 -7.28; Ta 6.21 6.12 1.54; Si 4.59 2.87 -7.21; Ti 5.84 6.28 -2.86; Si -0.13 -5.41 -7.27; Si 4.70 -2.67 -7.30; Si -4.85 -2.65 -7.23; N 4.90 7.05 3.03; Si 5.76 4.92 -5.08; Ti -6.03 -6.15 -3.05; Si -0.10 5.66 -7.22; N -1.20 2.46 8.79; Si -6.02 -4.73 -5.13; N -4.78 -7.29 3.03; Si -4.92 2.85 -7.28; N -2.79 0.08 8.81; N 1.68 2.25 8.81; N 2.98 -0.35 8.75; N -1.50 -2.55 8.79; N 1.35 -2.74 8.76; Ta -3.96 4.36 7.35; Si -0.06 1.50 -9.35; Ta 4.68 3.69 7.36; Si -0.19 -1.30 -9.43; Ta -1.78 -5.87 7.37; N 6.19 4.42 5.91; N -6.04 -4.70 5.90; Ti -2.49 0.10 -9.35; Ti 2.23 0.09 -9.44; Ta 6.30 6.10 4.45; Ta -5.91 -3.04 7.38; Si 2.27 2.83 -9.29; N -4.08 2.69 8.78; Si 2.31 -2.64 -9.44; Si -2.50 -2.62 -9.40; N 0.41 4.84 8.83; N 4.58 2.03 8.81; Si -2.51 2.81 -9.41; N -4.41 -2.32 8.83; N 4.20 -2.96 8.77; N -0.28 -5.16 8.80; Ti -0.15 4.26 -9.32; Ta 3.42 6.30 7.37; Si -4.89 -5.46 -7.24; Si 4.67 5.64 -7.25; Ta 1.47 -1.04 10.15; Ti -0.13 -4.04 -9.50; Ta 0.15 1.48 10.26; Ta -4.66 -5.65 7.36; N 4.92 7.04 5.90; Ta -1.39 -0.92 10.29; Si 4.61 1.52 -9.30; Si 4.57 -1.26 -9.36; N 3.29 4.64 8.82; N -4.78 -7.31 5.90; N -3.16 -4.91 8.78; Si -4.93 -1.29 -9.32; Si -4.80 1.49 -9.42; Ta 3.07 1.31 10.23; Ta -2.72 1.81 10.30; Ta -0.08 -3.51 10.26; Si 5.83 7.65 -5.11; Si -6.08 -7.54 -5.15; Ta -1.15 4.11 10.27; Si 2.31 5.59 -9.34; Ta -4.27 -0.62 10.26; Si -2.51 -5.41 -9.43; Ta -2.99 -3.25 10.26; Ta 4.32 -1.33 10.27; Ta 1.80 3.91 10.39; Ta 2.72 -3.69 10.28; Ti -4.85 -4.06 -9.33; Ti 4.64 4.24 -9.41; Ta 6.30 6.09 7.34; N 6.19 4.39 8.76; Si -1.27 -0.40 -11.52; N -6.03 -4.71 8.82; Ti -1.15 2.26 -11.47; Ti 0.97 -2.15 -11.51; Si 1.11 0.67 -11.72; Ta 4.67 3.70 10.23; Ta -4.05 4.38 10.25; Si 1.17 3.62 -11.24; Ta -1.81 -5.89 10.26; Si -3.71 0.60 -11.54; Ti 3.45 2.18 -11.47; Si 3.40 -0.43 -11.69; Si -1.62 -3.17 -11.70; Ti -3.89 -2.07 -11.46; N 4.92 7.04 8.78; Ta -5.92 -3.04 10.38; N -4.80 -7.32 8.79; Ta 3.43 6.34 10.29; Si 3.43 -3.23 -11.66; Ta -4.63 -5.63 10.25; Si 4.58 6.96 -9.43; Si -4.80 -6.79 -9.45; Si -3.36 3.50 -11.67; Si 1.16 -4.80 -11.64; Si -1.08 5.00 -11.66; Ti -1.13 -6.09 -11.44; Si 3.49 4.81 -11.66; Si -3.82 -4.84 -11.67; Si -6.17 -3.39 -11.24; Ta 6.28 6.03 10.17; Si 5.77 3.70 -11.72; Ti -6.17 -6.03 -11.46; Ti -7.18 -8.16 -9.51; Ti 5.94 6.51 -11.50"}, "notes_on_the_results": {"doubts": ["In r²SCAN, at the interface, the cell without the guest is magnetic, which may be an artefact."]}, "run_times": ["relaxations with the learned potential PET-MAD, which propose the guest's sites, 4 runs (96 to 259 atoms): 104 to 631 s each on 16 vCPUs (AMD EPYC, Intel Xeon).", "r²SCAN relaxation, 2 runs (96 to 97 atoms): 71 to 91 s each on 8 vCPUs (AMD EPYC).", "r²SCAN single point, with a search for lower electronic states, in the DFT code, 2 runs (96 to 97 atoms): 318 to 448 s each on 8 vCPUs (AMD EPYC, Intel Xeon).", "PBEsol stresses of the perfect crystal, for its lattice, in the DFT code (6 atoms): 76 s on 16 vCPUs (AMD EPYC).", "PBEsol single point, with a search for lower electronic states, in the DFT code, 2 runs (96 to 97 atoms): 155 to 182 s each on 8 vCPUs (AMD EPYC).", "RPBE stresses of the perfect crystal, for its lattice, in the DFT code (6 atoms): 59 s on 16 vCPUs (AMD EPYC).", "RPBE single point, with a search for lower electronic states, in the DFT code, 2 runs (96 to 97 atoms): 148 to 215 s each on 8 vCPUs (AMD EPYC).", "r²SCAN relaxation, 11 runs (259 to 260 atoms): 23 to 51 s each on one H200.", "r²SCAN relaxation, 10 runs (259 to 260 atoms): 672 to 1,226 s each on 16 vCPUs (AMD EPYC, Intel Xeon).", "r²SCAN single point, with a search for lower electronic states, in the DFT code, 10 runs (259 to 260 atoms): 152 to 469 s each on one H200.", "PBEsol single point, with a search for lower electronic states, in the DFT code, 5 runs (259 to 260 atoms): 64 to 95 s each on one H200.", "RPBE single point, with a search for lower electronic states, in the DFT code, 5 runs (259 to 260 atoms): 87 to 153 s each on one H200.", "r²SCAN relaxation, 4 runs (259 to 260 atoms): 35 to 62 s each on one H100.", "r²SCAN single point, with a search for lower electronic states, in the DFT code (260 atoms): 507 s on one H100.", "PBEsol single point, with a search for lower electronic states, in the DFT code (260 atoms): 103 s on one H100.", "RPBE single point, with a search for lower electronic states, in the DFT code (260 atoms): 164 s on one H100."]}